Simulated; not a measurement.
{"formula": "Sc6Fe", "space_group": "Pnma", "property": "magnetic ground state among collinear orders", "method": {"name": "r²SCAN", "program": "dft", "known_error": "On metals of V to Ni other than oxides and halides in our tests, it told rightly whether a magnet has a net moment or is an antiferromagnet in 82 of 96, made strong magnets' net moments 14% too large on average, and gave moments to 13 of 22 that have no magnetic order. Its competing phases and elements may have used any of our builds. Put on one zero, their energies agreed within 0.13 meV per atom in nine of ten, but about one magnetic run in fifty ended in another state."}, "notes": ["The moments are spins alone, and a site's is that within a sphere whose radius is about 0.4 of its atom's shortest bond.", "A label such as Sc1 counts that element's sites, in the structure's order.", "r²SCAN puts the magnetic metals Cr, Fe and Co too low in energy beside many of their compounds, so one that has been made can seem unstable, most of all where that element is among its competing phases.", "Plain r²SCAN's moments in the antiferromagnetic metals that we tested were about right where the measured ones are large, but 1 to 2 μB too high where those are about 2 μB or less. Plain r²SCAN also gives moments, small or large, to many metals that have no magnetic order."], "caution": "Some of these results are doubtful; see the notes after them.", "structure": {"cell": {"a": 10.904, "b": 10.088, "c": 5.791}, "sites": [["Sc", "4c", 0.0063, 0.25, 0.2286], ["Sc", "4c", 0.2562, 0.25, 0.9345], ["Sc", "8d", 0.0015, 0.5751, 0.2578], ["Sc", "8d", 0.2427, 0.5742, 0.907], ["Fe", "4c", 0.1313, 0.25, 0.5813]], "relaxed_in": "r²SCAN", "starting_structure": "a calculated one from the Alexandria database"}, "values": {"magnetic_order": "antiferromagnetic", "kind_of_order_is_decided_in_this_method": false, "net_moment_μB_per_formula_unit": 0.0, "site_moments_μB": {"Sc1": [0.16, -0.16], "Sc3": [0.14, -0.14], "Sc4": [0.07, -0.07], "Fe": [0.32, -0.32]}, "list_of_orders": [{"order": "the ground state's order (spins opposed in all of the Fe–Sc1 pairs at 2.45 Å, all at 3.97 Å, none at 4.48 Å and all of the Sc1–Sc1 pairs at 5.47 Å)", "energy_meV_per_magnetic_atom": -2.9}, {"order": "spins opposed in all of the Fe–Sc1 pairs at 2.45 Å, all of the Fe–Sc3 pairs at 2.46 Å, all of the Fe–Sc1 pairs at 3.97 Å, all at 4.48 Å and none of the Sc1–Sc1 pairs at 5.47 Å", "energy_meV_per_magnetic_atom": 0}, {"order": "spins opposed in all of the Fe–Sc1 pairs at 2.45 Å, all at 3.97 Å and none at 4.48 Å (0.2 μB on only 1/6 of the Sc and 0.2 to 0.4 μB on only half of the Fe)", "energy_meV_per_magnetic_atom": 7.2}]}, "ground_state": {"method": "r²SCAN", "program": "dft", "energy_above_hull_meV_per_atom": 106}, "notes_on_the_results": {"notes": ["By their coarse meshes of k-points, the list's energies can be several meV off.", "The magnetic order is undecided, since the lowest states are too close to rank with confidence. One of them has a net moment of 1.1 μB per formula unit, and the values are for another. Spins are opposed in all of the Fe–Sc1 pairs at 2.46 Å. The spins form alternating (100) layers, 1.4 to 2.6 Å apart.", "This is the lowest state found from 57 collinear starts. The list's distances and energies, per magnetic atom, are from rougher runs with fewer k-points, on the structure relaxed from parallel spins. With the two compared states relaxed and with the full k-points, this state lies 3.6 meV per magnetic atom below the state that parallel spins led to. Some spins of a parallel start turned over by themselves, so there is no relaxed parallel state to compare with. The list leaves out further states, from +10.1 up. The atoms that count as magnetic here are 1/6 of the Sc and all of the Fe."]}}